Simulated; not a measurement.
{"formula": "Rb4SnS4", "space_group": "P-43n", "property": "Bader charges", "method": {"name": "r²SCAN+rVV10, with Bader's analysis of the density", "program": "our DFT code", "known_error": "In our tests on over 100 crystals, our DFT code's and VASP's mean charges of an element differed by 0.01 e in the median, and by about 0.3 e at most, in perchlorates, where our DFT code's match a calculation with all the electrons."}, "notes": ["A Bader charge is not an oxidation state: in a salt it's usually smaller, and in an alloy it also counts how the atoms share the space.", "Our own script averages the atoms' charges, and gives any maximum of the density on a bond between two like atoms of a non-metal or metalloid to those atoms.", "The values leave out spin–orbit coupling.", "The remaining notes are on the crystal's structure and ground state.", "The gap in r²SCAN+rVV10 is typically 20 to 30% too narrow, by our tests."], "caution": "The crystal's structure or ground state is in some doubt; see the notes after the results.", "structure": {"cell": {"a": 13.425}, "sites": [["Rb", "8e", 0.1534, 0.1534, 0.1534], ["Rb", "24i", 0.085, 0.3475, 0.8629], ["Sn", "2a", 0, 0, 0], ["Sn", "6c", 0.25, 0.5, 0], ["S", "8e", 0.3971, 0.3971, 0.3971], ["S", "24i", 0.0994, 0.3474, 0.612]], "relaxed_in": "r²SCAN+rVV10", "starting_structure": "a measured one from the Crystallography Open Database"}, "values": {"mean_charges_e": {"Rb": 0.81, "Sn": 1.54, "S": -1.2}, "mean_basin_volumes_Å3": {"Rb": 30.0, "Sn": 16.7, "S": 41.0}}, "ground_state": {"method": "r²SCAN+rVV10", "program": "our DFT code", "energy_above_hull_meV_per_atom": 0, "magnetic_order": "none"}, "notes_on_the_results": {"notes": ["The remaining notes are on the crystal's structure and ground state.", "Learned potentials relaxed some other structures of this formula and put them higher, and DFT didn't calculate them, so one may still be lower."]}, "run_times": {"this_property": ["Our DFT code, r²SCAN+rVV10 single point with Bader charges (72 atoms, 3×3×3 k-mesh): 49 s on 16 vCPUs (AMD EPYC)."]}}